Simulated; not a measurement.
{"formula": "CoTi3Se6", "space_group": "R-3", "property": "plasma frequency and Fermi velocity", "method": {"name": "r²SCAN", "program": "The DFT code and BoltzTraP2 26.3.1", "known_error": "In our tests on 28 metals, its plasma frequencies missed the measured ones by 13% in the median and were mostly too high, most of all in the magnets Fe and FeSn, at 1.7 and 2.6 times the measured."}, "notes": ["BoltzTraP2 interpolated the bands from 729 irreducible k-points. The sums over the Fermi surface are at 300 K, without spin–orbit coupling, averaged over magnetic domains. The plasma frequency is Drude's, unscreened. All electrons are taken to have one mean free path λ, which isn't calculated. Correlations that make electrons heavier are left out.", "These are the figures of the magnetic order that is given, and can change much with that order.", "The remaining notes are on the crystal's structure and ground state.", "Without a U, r²SCAN can turn an insulating sulfide or selenide with moments into a metal, as r²SCAN did GaV₄S₈ in our tests, though most such metals had no gap in HSE06 either.", "r²SCAN can give a metal moments that are too large, or that the real one lacks, and can choose the wrong order.", "r²SCAN puts the magnetic metals Cr, Fe and Co too low in energy beside many of their compounds, so this crystal's energy above the hull may be too high."], "values": {"plasma_frequency_eV": 1.75, "rms_fermi_velocity_1e5_m_per_s": 2.3, "resistivity_times_mean_free_path_1e-16_ohm_m2": 39.8, "lowest_plasma_frequency_eV": 0.95, "highest_plasma_frequency_eV": 2.03, "resistivity_times_mean_free_path_along_best_axis_1e-16_ohm_m2": 30.1, "resistivity_times_mean_free_path_along_worst_axis_1e-16_ohm_m2": 112}, "structure": {"cell": {"a": 6.197, "c": 17.945}, "sites": [["Co", "3a", 0, 0, 0], ["Ti", "3b", 0, 0, 0.5], ["Ti", "6c", 0, 0, 0.1657], ["Se", "18f", 0.0016, 0.333, 0.4149]], "relaxed_in": "r²SCAN", "starting_structure": "a calculated one from the Open Quantum Materials Database"}, "ground_state": {"method": "r²SCAN", "program": "dft", "energy_above_hull_meV_per_atom": 6, "magnetic_order": "antiferromagnetic"}, "notes_on_the_results": {"notes": ["The plasma frequency is 2.03 eV in the ab plane and 0.95 along c, with a root mean square of 1.75. On their own k-mesh, these sums have 0.44 states per eV and atom at the Fermi level.", "The resistivity times λ is 30.1 × 10⁻¹⁶ Ω m² in the ab plane and 112 along c, with a harmonic mean of 39.8."]}, "run_times": {"this_property": ["r²SCAN single point with band energies, 6 runs (20 atoms, 256 k-points, spin-polarised): from 2.5 min (bands at 114 k-points) to 3.7 min (bands at 320 k-points) on 16 vCPUs (AMD EPYC), summing to 18 min.", "BoltzTraP2, band interpolation and Boltzmann transport, 3 runs (20 atoms, 16 bands): from 4 s (114 irreducible k-points) to 6 s (729 irreducible k-points) on 4 vCPUs (AMD EPYC), summing to 15 s.", "Together these used 4.8 vCPU-hours."]}}